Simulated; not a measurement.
{"formula": "Ba2BiInSe5", "space_group": "Cmc2_1", "property": "large polarons", "method": {"name": "r²SCAN+rVV10, by Fröhlich's model and Feynman's solution of it, from the band masses, the Born charges and the vibrations at Γ, with the response to a field in r²SCAN", "program": "dft", "known_error": "In our tests on six simple semiconductors and halides, the electrons' coupling lay within 20% of the value that follows from measurements in five (listed by Devreese, arXiv:cond-mat/0004497) and was half of it in CuCl (whose measured phonon we took from memory), and holes, edges of d or f bands and compounds of Pb, Bi or Po weren't tested."}, "notes": ["Spin–orbit coupling is left out. Where an edge is made of the levels of Bi or In or Se, other than s levels, it can change that carrier's mass severalfold, and the other values change with the mass.", "Masses are in electron masses, at the polar phonons' energy from each band edge, and α is the Fröhlich coupling. The model leaves out short-range forces, which can trap a carrier whatever its α.", "Here k is in the reciprocal vectors of the cell that is given."], "caution": "Some of these results are doubtful; see the notes after them.", "values": {"electron_frohlich_coupling": 1.23, "electron_polaron_binding_meV": 23, "electron_polaron_mass_m_e": 0.3, "hole_frohlich_coupling": 2.12, "hole_polaron_binding_meV": 40, "hole_polaron_mass_m_e": 1.1, "mean_longitudinal_polar_phonon_meV": 18}, "structure": {"cell": {"a": 4.325, "b": 19.093, "c": 13.23}, "sites": [["Ba", "4a", 0, 0.1134, 0], ["Ba", "4a", 0, 0.129, 0.3735], ["Bi", "4a", 0, 0.2163, 0.6632], ["In", "4a", 0, 0.442, 0.2438], ["Se", "4a", 0, 0.045, 0.6322], ["Se", "4a", 0, 0.2847, 0.0177], ["Se", "4a", 0, 0.3125, 0.32], ["Se", "4a", 0, 0.3585, 0.6843], ["Se", "4a", 0, 0.4957, 0.914]], "relaxed_in": "r²SCAN+rVV10", "starting_structure": "a measured one from the Crystallography Open Database"}, "ground_state": {"method": "r²SCAN+rVV10", "program": "dft", "energy_above_hull_meV_per_atom": 0, "magnetic_order": "none"}, "notes_on_the_results": {"notes": ["ε∞ is 7.35 and ε₀ is 22.5, and 1/ε∞ − 1/ε₀, as a mean over directions, is 0.0891. The longitudinal polar modes that screen most lie between 10 and 26 meV.", "Electrons, at Γ: the conductivity mass is 0.23, and α uses ⟨√m⟩² = 0.25. Summed over the polar modes, α is 1.23, and with a mean phonon of 18 meV the length √(ħ/2mω) is 29.3 Å. The polaron is bound by 22.6 meV, and its mass is 0.30.", "Holes, at a point near k = (0.26, 1, 0): the conductivity mass is 0.70, and α uses ⟨√m⟩² = 0.73. Summed over the polar modes, α is 2.12, and with a mean phonon of 18 meV the length √(ħ/2mω) is 17.0 Å. The polaron is bound by 39.6 meV, and its mass is 1.1.", "With so narrow a calculated gap, ε∞ and a light band's mass can be far off, and the polarons' values with them.", "The remaining notes are on the crystal's structure and ground state.", "Spin–orbit coupling narrows the gap in r²SCAN+rVV10 little, if at all. In our tests on such compounds of Pb, Bi or Po, that gap was typically 20 to 30% narrower than HSE06's, which may itself be too wide."]}, "run_times": {"this_property": ["r²SCAN+rVV10 finite-difference Γ-point phonons with their ground state (18 atoms, 40 k-points): 3.3 min on 16 vCPUs (AMD EPYC).", "r²SCAN DFPT permittivity and Born charges with their ground state (18 atoms, 40 k-points, further k-points of its own for the field's response): 96 s on 16 vCPUs (AMD EPYC).", "r²SCAN+rVV10 single point with band energies, 2 runs (18 atoms, 20 k-points): 34 s (bands at 56 k-points) and 43 s (bands at 98 k-points) on 16 vCPUs (AMD EPYC).", "Together these used 99 vCPU-minutes."]}}